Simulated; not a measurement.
{"material": "amorphous B₀.₆Dy₀.₄O₀.₉₁N₀.₃₉ on 4H-SiC", "family": "amorphous insulators on GaN and silicon carbide", "design": {"channel": "4H-SiC", "host": "B", "guest": "Dy", "share": 0.4, "nitrogen": 0.3}, "what": "one periodic stack of amorphous B₀.₆Dy₀.₄O₀.₉₁N₀.₃₉ and 4H-SiC(0001), with two interfaces", "formula": "Dy20B30C120H24N22O54Si120", "method": "Quenched from the melt with the learned potential PET-MAD, and partly relaxed in r²SCAN (our DFT code) with the channel's inner planes held. The barriers use this stack's line-up, HSE06 edges for the channel, and dielectric-dependent PBE0 edges for the vibrating glass. The channel is two mirrored halves, whose backs are capped with hydrogen and face each other across a gap.", "check_against_measurements": {"summary": "Barriers for holes were compared with 18 photoemission values from three groups, mostly of simple oxides on GaN. A change of insulator within one group's values was 0.63 eV off, against 1.03 eV for predicting no change, but among the metal oxides alone it was hardly better than predicting no change. Barriers for electrons failed the same check (1.6 eV off, no better than no change), and oxynitrides, the interface's own dipole and the other properties are unchecked.", "properties": {"barrier for holes": {"bar": "missed, with an error in a change of 0.63 eV, where 0.5 was allowed and predicting no change gives 1.03", "least_change_taken_as_resolved": "0.65 eV"}}, "failed": {"barrier for electrons": "an error in a change of 1.63 eV, against a bar of 0.50 and 1.60 for predicting no change"}}, "known_limit": "Against 12 measured cases on GaN and SiC, ten of this method's conduction edges were within about 0.8 eV, as often high as low. MgO's was about 3 eV too low, and that of an oxide of Al and Ti 1.5 eV too high. So a change in the barrier for electrons between insulators was no better than predicting none. Where our DFT code holds a lanthanide's 4f shell in the core, it uses pslibrary's PAW files with an added f projector. That projector was set by agreement with VASP, so a repeat in VASP isn't wholly independent.", "caveats": ["The learned potential treated Dy as Y. DFT has Dy with its 4f shell in the core, so the edges leave out any 4f levels.", "By our own rule, a cell is partly crystallised if its cations' strongest Bragg peak is over half a perfect crystal's. Glassy ones have 0.15 to 0.4 of it, and some lie between.", "The hybrid's gaps of these glasses can miss those of real films by about 2 eV either way. Silica's is 9.9 eV against a measured 8.9 (Afanas'ev and Stesmans, 2000), and MgO's barriers on GaN are 2.3 eV for holes and 0.1 for electrons, against a measured 1.2 and 2.8 (Supardan and colleagues, 2019)."], "quench_ps": 13.8, "partly_crystallised": false, "strongest_bragg_peak_of_the_cations": 0.172, "barriers_ev": {"electrons": 1.244, "holes": 1.52}, "r2scan_gap_at_one_k_point_ev": 2.871, "largest_force_left_ev_angstrom": 0.136, "structure_from_learned_potential": {"lattice_angstrom": [[9.228, 5.328, 0.0], [-9.228, 5.328, 0.0], [0.0, 0.0, 45.139]], "sites_fractional": [["Si", 0.0029, 0.5075, 0.6064], ["Si", 0.1636, 0.8318, 0.6038], ["Si", 0.001, 0.002, 0.6069], ["Si", 0.1673, 0.3373, 0.6088], ["Si", 0.3267, 0.6695, 0.607], ["Si", 0.3329, 0.1667, 0.6072], ["Si", 0.4996, 0.5008, 0.6087], ["Si", 0.6646, 0.8337, 0.6073], ["Si", 0.4946, 0.0087, 0.61], ["Si", 0.671, 0.3361, 0.6055], ["Si", 0.8273, 0.6708, 0.608], ["Si", 0.8295, 0.171, 0.6087], ["C", 0.1662, 0.668, 0.5907], ["C", 0.3305, 0.0012, 0.5927], ["C", 0.1678, 0.1708, 0.594], ["C", 0.3336, 0.5038, 0.5947], ["C", 0.4978, 0.8387, 0.5961], ["C", 0.5011, 0.3353, 0.5941], ["C", 0.6618, 0.6673, 0.5929], ["C", 0.8323, 0.0033, 0.5945], ["C", 0.6639, 0.1668, 0.5931], ["C", 0.8346, 0.5063, 0.5935], ["C", 0.9967, 0.8343, 0.5929], ["C", 0.9995, 0.3363, 0.5944], ["Si", 0.1666, 0.6663, 0.5501], ["Si", 0.3334, 0.0005, 0.5511], ["Si", 0.1669, 0.1675, 0.5517], ["Si", 0.3334, 0.5007, 0.5519], ["Si", 0.4996, 0.8347, 0.5523], ["Si", 0.5002, 0.3338, 0.5516], ["Si", 0.6656, 0.6664, 0.5514], ["Si", 0.8331, 0.0008, 0.5519], ["Si", 0.6659, 0.1661, 0.5514], ["Si", 0.8338, 0.5015, 0.5514], ["Si", 0.9989, 0.8333, 0.5511], ["Si", 0.9999, 0.3337, 0.5519], ["C", 0.1667, 0.5, 0.5375], ["C", 0.3333, 0.8333, 0.5375], ["C", 0.1667, 1.0, 0.5375], ["C", 0.3333, 0.3333, 0.5375], ["C", 0.5, 0.6667, 0.5375], ["C", 0.5, 0.1667, 0.5375], ["C", 0.6667, 0.5, 0.5375], ["C", 0.8333, 0.8333, 0.5375], ["C", 0.6667, 1.0, 0.5375], ["C", 0.8333, 0.3333, 0.5375], ["C", 0.0, 0.6667, 0.5375], ["C", 0.0, 0.1667, 0.5375], ["Si", 0.1667, 0.5, 0.4955], ["Si", 0.3333, 0.8333, 0.4955], ["Si", 0.1667, 1.0, 0.4955], ["Si", 0.3333, 0.3333, 0.4955], ["Si", 0.5, 0.6667, 0.4955], ["Si", 0.5, 0.1667, 0.4955], ["Si", 0.6667, 0.5, 0.4955], ["Si", 0.8333, 0.8333, 0.4955], ["Si", 0.6667, 1.0, 0.4955], ["Si", 0.8333, 0.3333, 0.4955], ["Si", 0.0, 0.6667, 0.4955], ["Si", 0.0, 0.1667, 0.4955], ["C", 0.1667, 0.6667, 0.4816], ["C", 0.3333, 0.0, 0.4816], ["C", 0.1667, 0.1667, 0.4816], ["C", 0.3333, 0.5, 0.4816], ["C", 0.5, 0.8333, 0.4816], ["C", 0.5, 0.3333, 0.4816], ["C", 0.6667, 0.6667, 0.4816], ["C", 0.8333, 0.0, 0.4816], ["C", 0.6667, 0.1667, 0.4816], ["C", 0.8333, 0.5, 0.4816], ["C", 0.0, 0.8333, 0.4816], ["C", 0.0, 0.3333, 0.4816], ["Si", 0.1667, 0.6667, 0.4398], ["Si", 0.3333, 0.0, 0.4398], ["Si", 0.1667, 0.1667, 0.4398], ["Si", 0.3333, 0.5, 0.4398], ["Si", 0.5, 0.8333, 0.4398], ["Si", 0.5, 0.3333, 0.4398], ["Si", 0.6667, 0.6667, 0.4398], ["Si", 0.8333, 0.0, 0.4398], ["Si", 0.6667, 0.1667, 0.4398], ["Si", 0.8333, 0.5, 0.4398], ["Si", 0.0, 0.8333, 0.4398], ["Si", 0.0, 0.3333, 0.4398], ["C", 1.0, 0.5, 0.4259], ["C", 0.1667, 0.8333, 0.4259], ["C", 0.0, 0.0, 0.4259], ["C", 0.1667, 0.3333, 0.4259], ["C", 0.3333, 0.6667, 0.4259], ["C", 0.3333, 0.1667, 0.4259], ["C", 0.5, 0.5, 0.4259], ["C", 0.6667, 0.8333, 0.4259], ["C", 0.5, 1.0, 0.4259], ["C", 0.6667, 0.3333, 0.4259], ["C", 0.8333, 0.6667, 0.4259], ["C", 0.8333, 0.1667, 0.4259], ["Si", 1.0, 0.5, 0.384], ["Si", 0.1667, 0.8333, 0.384], ["Si", 0.0, 0.0, 0.384], ["Si", 0.1667, 0.3333, 0.384], ["Si", 0.3333, 0.6667, 0.384], ["Si", 0.3333, 0.1667, 0.384], ["Si", 0.5, 0.5, 0.384], ["Si", 0.6667, 0.8333, 0.384], ["Si", 0.5, 1.0, 0.384], ["Si", 0.6667, 0.3333, 0.384], ["Si", 0.8333, 0.6667, 0.384], ["Si", 0.8333, 0.1667, 0.384], ["C", 0.1667, 0.6667, 0.37], ["C", 0.3333, 0.0, 0.37], ["C", 0.1667, 0.1667, 0.37], ["C", 0.3333, 0.5, 0.37], ["C", 0.5, 0.8333, 0.37], ["C", 0.5, 0.3333, 0.37], ["C", 0.6667, 0.6667, 0.37], ["C", 0.8333, 0.0, 0.37], ["C", 0.6667, 0.1667, 0.37], ["C", 0.8333, 0.5, 0.37], ["C", 0.0, 0.8333, 0.37], ["C", 0.0, 0.3333, 0.37], ["H", 0.1667, 0.6667, 0.3463], ["H", 0.3333, 0.0, 0.3463], ["H", 0.1667, 0.1667, 0.3463], ["H", 0.3333, 0.5, 0.3463], ["H", 0.5, 0.8333, 0.3463], ["H", 0.5, 0.3333, 0.3463], ["H", 0.6667, 0.6667, 0.3463], ["H", 0.8333, 0.0, 0.3463], ["H", 0.6667, 0.1667, 0.3463], ["H", 0.8333, 0.5, 0.3463], ["H", 0.0, 0.8333, 0.3463], ["H", 0.0, 0.3333, 0.3463], ["Si", 0.0005, 0.506, 0.9996], ["Si", 0.165, 0.8271, 0.9997], ["Si", 0.0142, 0.0052, 0.9997], ["Si", 0.1712, 0.3381, 0.999], ["Si", 0.3375, 0.6692, 0.0017], ["Si", 0.3355, 0.165, 0.0016], ["Si", 0.4942, 0.4971, 0.9988], ["Si", 0.6642, 0.8314, 0.0015], ["Si", 0.5023, 0.9982, 1.0], ["Si", 0.6761, 0.3369, 0.0004], ["Si", 0.8311, 0.669, 1.0], ["Si", 0.836, 0.1667, 0.9981], ["C", 0.1682, 0.6655, 0.014], ["C", 0.3329, 0.9957, 0.0134], ["C", 0.1715, 0.1711, 0.0147], ["C", 0.3336, 0.5011, 0.0146], ["C", 0.5024, 0.8351, 0.0162], ["C", 0.5047, 0.3334, 0.0126], ["C", 0.6632, 0.6644, 0.0138], ["C", 0.8391, 0.9999, 0.0115], ["C", 0.6695, 0.1669, 0.0132], ["C", 0.8349, 0.5038, 0.0146], ["C", 0.0022, 0.8343, 0.0135], ["C", 0.0003, 0.3354, 0.0121], ["Si", 0.1667, 0.6662, 0.0559], ["Si", 0.333, 0.9986, 0.0556], ["Si", 0.1672, 0.1676, 0.0561], ["Si", 0.3334, 0.5002, 0.0559], ["Si", 0.5003, 0.8336, 0.0568], ["Si", 0.5012, 0.3338, 0.0554], ["Si", 0.6654, 0.6659, 0.0557], ["Si", 0.8347, 0.0003, 0.0551], ["Si", 0.6673, 0.1667, 0.0555], ["Si", 0.8334, 0.5005, 0.056], ["Si", 0.0005, 0.8338, 0.0556], ["Si", 1.0, 0.3339, 0.0549], ["C", 0.1667, 0.5, 0.0696], ["C", 0.3333, 0.8333, 0.0696], ["C", 0.1667, 1.0, 0.0696], ["C", 0.3333, 0.3333, 0.0696], ["C", 0.5, 0.6667, 0.0696], ["C", 0.5, 0.1667, 0.0696], ["C", 0.6667, 0.5, 0.0696], ["C", 0.8333, 0.8333, 0.0696], ["C", 0.6667, 1.0, 0.0696], ["C", 0.8333, 0.3333, 0.0696], ["C", 0.0, 0.6667, 0.0696], ["C", 0.0, 0.1667, 0.0696], ["Si", 0.1667, 0.5, 0.1116], ["Si", 0.3333, 0.8333, 0.1116], ["Si", 0.1667, 1.0, 0.1116], ["Si", 0.3333, 0.3333, 0.1116], ["Si", 0.5, 0.6667, 0.1116], ["Si", 0.5, 0.1667, 0.1116], ["Si", 0.6667, 0.5, 0.1116], ["Si", 0.8333, 0.8333, 0.1116], ["Si", 0.6667, 1.0, 0.1116], ["Si", 0.8333, 0.3333, 0.1116], ["Si", 0.0, 0.6667, 0.1116], ["Si", 0.0, 0.1667, 0.1116], ["C", 0.1667, 0.6667, 0.1255], ["C", 0.3333, 0.0, 0.1255], ["C", 0.1667, 0.1667, 0.1255], ["C", 0.3333, 0.5, 0.1255], ["C", 0.5, 0.8333, 0.1255], ["C", 0.5, 0.3333, 0.1255], ["C", 0.6667, 0.6667, 0.1255], ["C", 0.8333, 0.0, 0.1255], ["C", 0.6667, 0.1667, 0.1255], ["C", 0.8333, 0.5, 0.1255], ["C", 0.0, 0.8333, 0.1255], ["C", 0.0, 0.3333, 0.1255], ["Si", 0.1667, 0.6667, 0.1674], ["Si", 0.3333, 0.0, 0.1674], ["Si", 0.1667, 0.1667, 0.1674], ["Si", 0.3333, 0.5, 0.1674], ["Si", 0.5, 0.8333, 0.1674], ["Si", 0.5, 0.3333, 0.1674], ["Si", 0.6667, 0.6667, 0.1674], ["Si", 0.8333, 0.0, 0.1674], ["Si", 0.6667, 0.1667, 0.1674], ["Si", 0.8333, 0.5, 0.1674], ["Si", 0.0, 0.8333, 0.1674], ["Si", 0.0, 0.3333, 0.1674], ["C", 1.0, 0.5, 0.1812], ["C", 0.1667, 0.8333, 0.1812], ["C", 0.0, 0.0, 0.1812], ["C", 0.1667, 0.3333, 0.1812], ["C", 0.3333, 0.6667, 0.1812], ["C", 0.3333, 0.1667, 0.1812], ["C", 0.5, 0.5, 0.1812], ["C", 0.6667, 0.8333, 0.1812], ["C", 0.5, 1.0, 0.1812], ["C", 0.6667, 0.3333, 0.1812], ["C", 0.8333, 0.6667, 0.1812], ["C", 0.8333, 0.1667, 0.1812], ["Si", 1.0, 0.5, 0.2231], ["Si", 0.1667, 0.8333, 0.2231], ["Si", 0.0, 0.0, 0.2231], ["Si", 0.1667, 0.3333, 0.2231], ["Si", 0.3333, 0.6667, 0.2231], ["Si", 0.3333, 0.1667, 0.2231], ["Si", 0.5, 0.5, 0.2231], ["Si", 0.6667, 0.8333, 0.2231], ["Si", 0.5, 1.0, 0.2231], ["Si", 0.6667, 0.3333, 0.2231], ["Si", 0.8333, 0.6667, 0.2231], ["Si", 0.8333, 0.1667, 0.2231], ["C", 0.1667, 0.6667, 0.2371], ["C", 0.3333, 0.0, 0.2371], ["C", 0.1667, 0.1667, 0.2371], ["C", 0.3333, 0.5, 0.2371], ["C", 0.5, 0.8333, 0.2371], ["C", 0.5, 0.3333, 0.2371], ["C", 0.6667, 0.6667, 0.2371], ["C", 0.8333, 0.0, 0.2371], ["C", 0.6667, 0.1667, 0.2371], ["C", 0.8333, 0.5, 0.2371], ["C", 0.0, 0.8333, 0.2371], ["C", 0.0, 0.3333, 0.2371], ["H", 0.1667, 0.6667, 0.2608], ["H", 0.3333, 0.0, 0.2608], ["H", 0.1667, 0.1667, 0.2608], ["H", 0.3333, 0.5, 0.2608], ["H", 0.5, 0.8333, 0.2608], ["H", 0.5, 0.3333, 0.2608], ["H", 0.6667, 0.6667, 0.2608], ["H", 0.8333, 0.0, 0.2608], ["H", 0.6667, 0.1667, 0.2608], ["H", 0.8333, 0.5, 0.2608], ["H", 0.0, 0.8333, 0.2608], ["H", 0.0, 0.3333, 0.2608], ["B", 0.3286, 0.4264, 0.9487], ["B", 0.1975, 0.1419, 0.8164], ["O", 0.1883, 0.8085, 0.815], ["O", 0.7919, 0.3325, 0.6868], ["O", 0.775, 0.0634, 0.9028], ["N", 0.0191, 0.2287, 0.7304], ["N", 0.6435, 0.3344, 0.8641], ["O", 0.5727, 0.0912, 0.7267], ["O", 0.0152, 0.6928, 0.9183], ["O", 0.8651, 0.912, 0.9172], ["B", 0.6817, 0.6117, 0.7924], ["B", 0.8493, 0.4164, 0.9482], ["O", 0.1293, 0.0474, 0.7934], ["Dy", 0.4607, 0.0958, 0.8472], ["N", 0.5569, 0.1244, 0.7943], ["O", 0.8065, 0.1668, 0.7923], ["B", 0.5533, 0.7237, 0.8752], ["O", 0.3659, 0.7035, 0.9654], ["O", 0.6979, 0.3407, 0.6421], ["O", 0.8397, 0.1658, 0.9616], ["Dy", 0.4337, 0.407, 0.7467], ["B", 0.4398, 0.7955, 0.7379], ["O", 0.546, 0.5664, 0.7079], ["N", 0.4389, 0.3135, 0.8963], ["O", 0.2544, 0.3691, 0.7767], ["O", 0.2682, 0.3467, 0.7101], ["N", 0.7953, 0.6945, 0.8135], ["B", 0.4229, 0.1163, 0.6605], ["N", 0.0628, 0.6176, 0.7608], ["O", 0.0055, 0.9993, 0.6431], ["N", 0.9821, 0.5295, 0.9614], ["B", 0.1403, 0.3456, 0.7167], ["O", 0.0265, 0.5408, 0.6427], ["O", 0.8603, 0.6335, 0.7063], ["O", 0.8777, 0.4029, 0.8413], ["N", 0.4388, 0.1668, 0.6925], ["O", 0.6985, 0.1515, 0.8511], ["B", 0.3654, 0.1624, 0.9058], ["N", 0.8244, 0.1891, 0.647], ["N", 0.8114, 0.6864, 0.6457], ["Dy", 0.88, 0.5246, 0.8833], ["Dy", 0.9298, 0.5824, 0.8033], ["O", 0.2185, 0.9433, 0.8597], ["O", 0.1631, 0.0387, 0.697], ["O", 0.8605, 0.985, 0.75], ["O", 0.499, 0.4955, 0.6453], ["Dy", 0.8645, 0.0888, 0.8492], ["O", 0.7534, 0.9032, 0.818], ["O", 0.6252, 0.8197, 0.9645], ["B", 0.8135, 0.8201, 0.8291], ["O", 0.8079, 0.8327, 0.6859], ["O", 0.32, 0.4443, 0.9167], ["N", 0.2122, 0.0934, 0.9171], ["B", 0.7805, 0.2878, 0.6581], ["N", 0.4097, 0.7754, 0.7058], ["Dy", 0.3412, 0.482, 0.8186], ["Dy", 0.3299, 0.0304, 0.7772], ["O", 0.0464, 0.2121, 0.8816], ["Dy", 0.6619, 0.4702, 0.681], ["B", 0.0455, 0.6755, 0.9475], ["B", 0.7062, 0.2146, 0.7878], ["O", 0.0187, 0.7076, 0.8541], ["O", 0.3392, 0.1805, 0.8212], ["B", 0.298, 0.1182, 0.7089], ["O", 0.7672, 0.3605, 0.7764], ["O", 0.6827, 0.5301, 0.8971], ["N", 0.1873, 0.3445, 0.9614], ["B", 0.8914, 0.0878, 0.7282], ["Dy", 0.6399, 0.1362, 0.9285], ["N", 0.717, 0.5547, 0.7659], ["Dy", 0.6566, 0.6537, 0.9349], ["Dy", 0.0301, 0.1799, 0.7784], ["N", 0.3452, 0.8141, 0.7595], ["O", 0.5394, 0.5823, 0.7922], ["Dy", 0.6, 0.9319, 0.79], ["N", 0.6137, 0.3437, 0.7314], ["N", 0.5104, 0.9722, 0.9625], ["B", 0.1538, 0.6718, 0.6524], ["B", 0.2028, 0.086, 0.9486], ["O", 0.0619, 0.0295, 0.9627], ["Dy", 0.6046, 0.0019, 0.6854], ["B", 0.2778, 0.7471, 0.6972], ["B", 0.2943, 0.7572, 0.821], ["O", 0.8204, 0.6744, 0.9644], ["O", 0.6697, 0.8245, 0.6445], ["B", 0.6948, 0.4152, 0.7574], ["O", 0.2906, 0.6659, 0.6439], ["N", 0.4704, 0.4893, 0.9613], ["B", 0.3509, 0.3818, 0.8945], ["O", 0.8943, 0.8861, 0.8548], ["O", 0.1578, 0.8041, 0.64], ["Dy", 0.0178, 0.8257, 0.6764], ["O", 0.2386, 0.6146, 0.82], ["O", 0.3426, 0.1609, 0.6436], ["N", 0.4847, 0.0353, 0.6478], ["N", 0.6155, 0.7993, 0.8994], ["B", 0.5888, 0.3933, 0.8849], ["O", 0.3257, 0.1462, 0.9653], ["O", 0.4443, 0.0932, 0.9021], ["O", 0.8121, 0.0588, 0.703], ["B", 0.7519, 0.925, 0.9062], ["B", 0.1411, 0.8234, 0.8434], ["Dy", 0.0389, 0.8897, 0.893], ["B", 0.5493, 0.1993, 0.7183], ["B", 0.7609, 0.779, 0.6579], ["O", 0.8406, 0.369, 0.9197], ["B", 0.496, 0.8323, 0.9619], ["O", 0.1399, 0.7991, 0.9633], ["O", 0.1351, 0.4571, 0.7026], ["Dy", 0.3561, 0.5274, 0.6767], ["Dy", 0.0076, 0.1594, 0.6726], ["Dy", 0.9618, 0.5026, 0.7166], ["Dy", 0.7388, 0.7432, 0.731], ["B", 0.2018, 0.7097, 0.76], ["O", 0.289, 0.3724, 0.8663], ["O", 0.1739, 0.3404, 0.6453], ["N", 0.1156, 0.2075, 0.8303], ["O", 0.4287, 0.8676, 0.8275], ["B", 0.742, 0.2968, 0.8508], ["O", 0.7123, 0.3408, 0.9631], ["O", 0.4951, 0.6435, 0.8535], ["N", 0.1475, 0.7008, 0.6864], ["B", 0.1493, 0.2615, 0.8601], ["O", 0.5632, 0.8024, 0.7477], ["O", 0.318, 0.1483, 0.7395], ["Dy", 0.0083, 0.1762, 0.931]]}, "structure_after_r2scan": {"lattice_angstrom": [[9.228, 5.328, 0.0], [-9.228, 5.328, 0.0], [0.0, 0.0, 45.139]], "sites_fractional": [["Si", 0.0053, 0.5072, 0.6062], ["Si", 0.1657, 0.8315, 0.604], ["Si", 0.0015, 0.9991, 0.6074], ["Si", 0.1704, 0.3394, 0.6088], ["Si", 0.3297, 0.6692, 0.6067], ["Si", 0.3345, 0.1643, 0.6075], ["Si", 0.5013, 0.5008, 0.609], ["Si", 0.6667, 0.8328, 0.6057], ["Si", 0.4976, 0.0072, 0.6095], ["Si", 0.6714, 0.3343, 0.6058], ["Si", 0.8297, 0.6691, 0.6072], ["Si", 0.8317, 0.172, 0.609], ["C", 0.1684, 0.6683, 0.5906], ["C", 0.3319, 1.0, 0.5925], ["C", 0.1687, 0.1698, 0.5947], ["C", 0.3361, 0.5039, 0.5944], ["C", 0.4999, 0.8376, 0.5953], ["C", 0.5017, 0.3343, 0.5945], ["C", 0.6637, 0.6659, 0.5925], ["C", 0.8345, 0.0033, 0.5945], ["C", 0.6658, 0.1669, 0.5927], ["C", 0.8356, 0.5041, 0.5934], ["C", 0.999, 0.8335, 0.5926], ["C", 0.002, 0.3364, 0.5943], ["Si", 0.167, 0.6664, 0.5501], ["Si", 0.3336, 0.0002, 0.5512], ["Si", 0.167, 0.1672, 0.5521], ["Si", 0.334, 0.5007, 0.5519], ["Si", 0.4998, 0.8345, 0.552], ["Si", 0.5002, 0.3336, 0.5519], ["Si", 0.6657, 0.6659, 0.5512], ["Si", 0.8338, 0.0012, 0.5519], ["Si", 0.6662, 0.1661, 0.5515], ["Si", 0.834, 0.501, 0.5514], ["Si", 0.9994, 0.8332, 0.5511], ["Si", 0.0003, 0.3336, 0.552], ["C", 0.1667, 0.5, 0.5375], ["C", 0.3333, 0.8333, 0.5375], ["C", 0.1667, 1.0, 0.5375], ["C", 0.3333, 0.3333, 0.5375], ["C", 0.5, 0.6667, 0.5375], ["C", 0.5, 0.1667, 0.5375], ["C", 0.6667, 0.5, 0.5375], ["C", 0.8333, 0.8333, 0.5375], ["C", 0.6667, 1.0, 0.5375], ["C", 0.8333, 0.3333, 0.5375], ["C", 0.0, 0.6667, 0.5375], ["C", 0.0, 0.1667, 0.5375], ["Si", 0.1667, 0.5, 0.4955], ["Si", 0.3333, 0.8333, 0.4955], ["Si", 0.1667, 1.0, 0.4955], ["Si", 0.3333, 0.3333, 0.4955], ["Si", 0.5, 0.6667, 0.4955], ["Si", 0.5, 0.1667, 0.4955], ["Si", 0.6667, 0.5, 0.4955], ["Si", 0.8333, 0.8333, 0.4955], ["Si", 0.6667, 1.0, 0.4955], ["Si", 0.8333, 0.3333, 0.4955], ["Si", 0.0, 0.6667, 0.4955], ["Si", 0.0, 0.1667, 0.4955], ["C", 0.1667, 0.6667, 0.4816], ["C", 0.3333, 0.0, 0.4816], ["C", 0.1667, 0.1667, 0.4816], ["C", 0.3333, 0.5, 0.4816], ["C", 0.5, 0.8333, 0.4816], ["C", 0.5, 0.3333, 0.4816], ["C", 0.6667, 0.6667, 0.4816], ["C", 0.8333, 0.0, 0.4816], ["C", 0.6667, 0.1667, 0.4816], ["C", 0.8333, 0.5, 0.4816], ["C", 0.0, 0.8333, 0.4816], ["C", 0.0, 0.3333, 0.4816], ["Si", 0.1667, 0.6667, 0.4398], ["Si", 0.3333, 0.0, 0.4398], ["Si", 0.1667, 0.1667, 0.4398], ["Si", 0.3333, 0.5, 0.4398], ["Si", 0.5, 0.8333, 0.4398], ["Si", 0.5, 0.3333, 0.4398], ["Si", 0.6667, 0.6667, 0.4398], ["Si", 0.8333, 0.0, 0.4398], ["Si", 0.6667, 0.1667, 0.4398], ["Si", 0.8333, 0.5, 0.4398], ["Si", 0.0, 0.8333, 0.4398], ["Si", 0.0, 0.3333, 0.4398], ["C", 1.0, 0.5, 0.4259], ["C", 0.1667, 0.8333, 0.4259], ["C", 0.0, 0.0, 0.4259], ["C", 0.1667, 0.3333, 0.4259], ["C", 0.3333, 0.6667, 0.4259], ["C", 0.3333, 0.1667, 0.4259], ["C", 0.5, 0.5, 0.4259], ["C", 0.6667, 0.8333, 0.4259], ["C", 0.5, 1.0, 0.4259], ["C", 0.6667, 0.3333, 0.4259], ["C", 0.8333, 0.6667, 0.4259], ["C", 0.8333, 0.1667, 0.4259], ["Si", 1.0, 0.5, 0.384], ["Si", 0.1667, 0.8333, 0.384], ["Si", 0.0, 0.0, 0.384], ["Si", 0.1667, 0.3333, 0.384], ["Si", 0.3333, 0.6667, 0.384], ["Si", 0.3333, 0.1667, 0.384], ["Si", 0.5, 0.5, 0.384], ["Si", 0.6667, 0.8333, 0.384], ["Si", 0.5, 1.0, 0.384], ["Si", 0.6667, 0.3333, 0.384], ["Si", 0.8333, 0.6667, 0.384], ["Si", 0.8333, 0.1667, 0.384], ["C", 0.1667, 0.6667, 0.37], ["C", 0.3333, 0.0, 0.37], ["C", 0.1667, 0.1667, 0.37], ["C", 0.3333, 0.5, 0.37], ["C", 0.5, 0.8333, 0.37], ["C", 0.5, 0.3333, 0.37], ["C", 0.6667, 0.6667, 0.37], ["C", 0.8333, 0.0, 0.37], ["C", 0.6667, 0.1667, 0.37], ["C", 0.8333, 0.5, 0.37], ["C", 0.0, 0.8333, 0.37], ["C", 0.0, 0.3333, 0.37], ["H", 0.1667, 0.6667, 0.3463], ["H", 0.3333, 0.0, 0.3463], ["H", 0.1667, 0.1667, 0.3463], ["H", 0.3333, 0.5, 0.3463], ["H", 0.5, 0.8333, 0.3463], ["H", 0.5, 0.3333, 0.3463], ["H", 0.6667, 0.6667, 0.3463], ["H", 0.8333, 0.0, 0.3463], ["H", 0.6667, 0.1667, 0.3463], ["H", 0.8333, 0.5, 0.3463], ["H", 0.0, 0.8333, 0.3463], ["H", 0.0, 0.3333, 0.3463], ["Si", 0.9977, 0.5025, 0.9998], ["Si", 0.1614, 0.8239, 0.9993], ["Si", 0.0096, 0.0017, 0.9998], ["Si", 0.1681, 0.3343, 0.9985], ["Si", 0.3345, 0.666, 0.0015], ["Si", 0.3312, 0.1608, 0.001], ["Si", 0.4907, 0.4935, 0.9986], ["Si", 0.662, 0.8285, 0.0012], ["Si", 0.4995, 0.9953, 0.9999], ["Si", 0.673, 0.3336, 0.0004], ["Si", 0.828, 0.6658, 0.9999], ["Si", 0.8331, 0.1635, 0.9981], ["C", 0.1661, 0.6633, 0.0139], ["C", 0.3302, 0.9932, 0.0132], ["C", 0.1685, 0.168, 0.0146], ["C", 0.3306, 0.4983, 0.0145], ["C", 0.5001, 0.8322, 0.0161], ["C", 0.5013, 0.3298, 0.0122], ["C", 0.6605, 0.6617, 0.0137], ["C", 0.8358, 0.9969, 0.0116], ["C", 0.667, 0.1642, 0.0133], ["C", 0.8322, 0.5011, 0.0146], ["C", 0.9993, 0.8315, 0.0134], ["C", 0.9981, 0.3324, 0.0121], ["Si", 0.1664, 0.6658, 0.0558], ["Si", 0.3324, 0.998, 0.0555], ["Si", 0.1669, 0.1671, 0.0559], ["Si", 0.3327, 0.4997, 0.0558], ["Si", 0.5, 0.833, 0.0567], ["Si", 0.5005, 0.333, 0.0552], ["Si", 0.6648, 0.6653, 0.0556], ["Si", 0.8341, 0.9995, 0.0551], ["Si", 0.6668, 0.1662, 0.0554], ["Si", 0.8329, 0.5001, 0.056], ["Si", 0.0, 0.8333, 0.0555], ["Si", 0.9997, 0.3334, 0.0549], ["C", 0.1667, 0.5, 0.0696], ["C", 0.3333, 0.8333, 0.0696], ["C", 0.1667, 1.0, 0.0696], ["C", 0.3333, 0.3333, 0.0696], ["C", 0.5, 0.6667, 0.0696], ["C", 0.5, 0.1667, 0.0696], ["C", 0.6667, 0.5, 0.0696], ["C", 0.8333, 0.8333, 0.0696], ["C", 0.6667, 1.0, 0.0696], ["C", 0.8333, 0.3333, 0.0696], ["C", 0.0, 0.6667, 0.0696], ["C", 0.0, 0.1667, 0.0696], ["Si", 0.1667, 0.5, 0.1116], ["Si", 0.3333, 0.8333, 0.1116], ["Si", 0.1667, 1.0, 0.1116], ["Si", 0.3333, 0.3333, 0.1116], ["Si", 0.5, 0.6667, 0.1116], ["Si", 0.5, 0.1667, 0.1116], ["Si", 0.6667, 0.5, 0.1116], ["Si", 0.8333, 0.8333, 0.1116], ["Si", 0.6667, 1.0, 0.1116], ["Si", 0.8333, 0.3333, 0.1116], ["Si", 0.0, 0.6667, 0.1116], ["Si", 0.0, 0.1667, 0.1116], ["C", 0.1667, 0.6667, 0.1255], ["C", 0.3333, 0.0, 0.1255], ["C", 0.1667, 0.1667, 0.1255], ["C", 0.3333, 0.5, 0.1255], ["C", 0.5, 0.8333, 0.1255], ["C", 0.5, 0.3333, 0.1255], ["C", 0.6667, 0.6667, 0.1255], ["C", 0.8333, 0.0, 0.1255], ["C", 0.6667, 0.1667, 0.1255], ["C", 0.8333, 0.5, 0.1255], ["C", 0.0, 0.8333, 0.1255], ["C", 0.0, 0.3333, 0.1255], ["Si", 0.1667, 0.6667, 0.1674], ["Si", 0.3333, 0.0, 0.1674], ["Si", 0.1667, 0.1667, 0.1674], ["Si", 0.3333, 0.5, 0.1674], ["Si", 0.5, 0.8333, 0.1674], ["Si", 0.5, 0.3333, 0.1674], ["Si", 0.6667, 0.6667, 0.1674], ["Si", 0.8333, 0.0, 0.1674], ["Si", 0.6667, 0.1667, 0.1674], ["Si", 0.8333, 0.5, 0.1674], ["Si", 0.0, 0.8333, 0.1674], ["Si", 0.0, 0.3333, 0.1674], ["C", 1.0, 0.5, 0.1812], ["C", 0.1667, 0.8333, 0.1812], ["C", 0.0, 0.0, 0.1812], ["C", 0.1667, 0.3333, 0.1812], ["C", 0.3333, 0.6667, 0.1812], ["C", 0.3333, 0.1667, 0.1812], ["C", 0.5, 0.5, 0.1812], ["C", 0.6667, 0.8333, 0.1812], ["C", 0.5, 1.0, 0.1812], ["C", 0.6667, 0.3333, 0.1812], ["C", 0.8333, 0.6667, 0.1812], ["C", 0.8333, 0.1667, 0.1812], ["Si", 1.0, 0.5, 0.2231], ["Si", 0.1667, 0.8333, 0.2231], ["Si", 0.0, 0.0, 0.2231], ["Si", 0.1667, 0.3333, 0.2231], ["Si", 0.3333, 0.6667, 0.2231], ["Si", 0.3333, 0.1667, 0.2231], ["Si", 0.5, 0.5, 0.2231], ["Si", 0.6667, 0.8333, 0.2231], ["Si", 0.5, 1.0, 0.2231], ["Si", 0.6667, 0.3333, 0.2231], ["Si", 0.8333, 0.6667, 0.2231], ["Si", 0.8333, 0.1667, 0.2231], ["C", 0.1667, 0.6667, 0.2371], ["C", 0.3333, 0.0, 0.2371], ["C", 0.1667, 0.1667, 0.2371], ["C", 0.3333, 0.5, 0.2371], ["C", 0.5, 0.8333, 0.2371], ["C", 0.5, 0.3333, 0.2371], ["C", 0.6667, 0.6667, 0.2371], ["C", 0.8333, 0.0, 0.2371], ["C", 0.6667, 0.1667, 0.2371], ["C", 0.8333, 0.5, 0.2371], ["C", 0.0, 0.8333, 0.2371], ["C", 0.0, 0.3333, 0.2371], ["H", 0.1667, 0.6667, 0.2608], ["H", 0.3333, 0.0, 0.2608], ["H", 0.1667, 0.1667, 0.2608], ["H", 0.3333, 0.5, 0.2608], ["H", 0.5, 0.8333, 0.2608], ["H", 0.5, 0.3333, 0.2608], ["H", 0.6667, 0.6667, 0.2608], ["H", 0.8333, 0.0, 0.2608], ["H", 0.6667, 0.1667, 0.2608], ["H", 0.8333, 0.5, 0.2608], ["H", 0.0, 0.8333, 0.2608], ["H", 0.0, 0.3333, 0.2608], ["B", 0.3232, 0.42, 0.9481], ["B", 0.1892, 0.1221, 0.8171], ["O", 0.1605, 0.7509, 0.8191], ["O", 0.8218, 0.3614, 0.6847], ["O", 0.7553, 0.0488, 0.9022], ["N", 0.0168, 0.2372, 0.7305], ["N", 0.6338, 0.3134, 0.866], ["O", 0.6169, 0.097, 0.7153], ["O", 0.002, 0.6809, 0.9186], ["O", 0.8535, 0.904, 0.9165], ["B", 0.6794, 0.5887, 0.7906], ["B", 0.8474, 0.4077, 0.9487], ["O", 0.1239, 0.025, 0.7944], ["Dy", 0.4449, 0.0784, 0.8504], ["N", 0.5612, 0.1194, 0.7887], ["O", 0.8049, 0.1447, 0.7924], ["B", 0.5558, 0.6995, 0.8737], ["O", 0.3632, 0.7001, 0.9653], ["O", 0.6964, 0.3385, 0.6424], ["O", 0.8361, 0.1611, 0.9617], ["Dy", 0.4334, 0.3827, 0.7453], ["B", 0.4545, 0.8007, 0.7354], ["O", 0.5405, 0.5477, 0.7105], ["N", 0.4238, 0.296, 0.895], ["O", 0.2519, 0.3386, 0.776], ["O", 0.257, 0.3243, 0.7067], ["N", 0.7894, 0.681, 0.8112], ["B", 0.4237, 0.1012, 0.6604], ["N", 0.0707, 0.6355, 0.7612], ["O", 0.0059, 0.9881, 0.6436], ["N", 0.9785, 0.5238, 0.9616], ["B", 0.1515, 0.3504, 0.7204], ["O", 0.032, 0.5413, 0.6422], ["O", 0.8713, 0.6339, 0.7077], ["O", 0.8616, 0.3882, 0.8399], ["N", 0.4328, 0.1439, 0.6924], ["O", 0.6823, 0.133, 0.8482], ["B", 0.3497, 0.147, 0.9057], ["N", 0.8258, 0.1902, 0.6468], ["N", 0.8128, 0.6808, 0.645], ["Dy", 0.8668, 0.5031, 0.884], ["Dy", 0.9172, 0.563, 0.8011], ["O", 0.2036, 0.9216, 0.859], ["O", 0.1618, 0.028, 0.6964], ["O", 0.8856, 0.9795, 0.7456], ["O", 0.5045, 0.5007, 0.6457], ["Dy", 0.8502, 0.0709, 0.8469], ["O", 0.739, 0.8822, 0.8165], ["O", 0.622, 0.8143, 0.9642], ["B", 0.8007, 0.8016, 0.8277], ["O", 0.7619, 0.7868, 0.6865], ["O", 0.3169, 0.4381, 0.916], ["N", 0.198, 0.0812, 0.917], ["B", 0.7911, 0.295, 0.6578], ["N", 0.4248, 0.778, 0.7035], ["Dy", 0.3466, 0.4537, 0.8175], ["Dy", 0.3285, 0.0196, 0.7776], ["O", 0.0292, 0.2028, 0.8804], ["Dy", 0.6779, 0.4778, 0.6808], ["B", 0.0376, 0.668, 0.9477], ["B", 0.7128, 0.2001, 0.7843], ["O", 0.9943, 0.6925, 0.8572], ["O", 0.3341, 0.1668, 0.8221], ["B", 0.2992, 0.1011, 0.7087], ["O", 0.7841, 0.3414, 0.7709], ["O", 0.6706, 0.5102, 0.8983], ["N", 0.1818, 0.3378, 0.9607], ["B", 0.9147, 0.0858, 0.7246], ["Dy", 0.6319, 0.1301, 0.9282], ["N", 0.7239, 0.5287, 0.766], ["Dy", 0.6513, 0.6452, 0.9347], ["Dy", 0.026, 0.1596, 0.7775], ["N", 0.3558, 0.8172, 0.7568], ["O", 0.5347, 0.5515, 0.7887], ["Dy", 0.5849, 0.917, 0.7903], ["N", 0.6135, 0.3243, 0.729], ["N", 0.5089, 0.9683, 0.9625], ["B", 0.1599, 0.6706, 0.6522], ["B", 0.1908, 0.0775, 0.9484], ["O", 0.051, 0.0239, 0.9626], ["Dy", 0.6452, 0.9862, 0.6784], ["B", 0.2925, 0.7511, 0.6955], ["B", 0.2902, 0.7378, 0.8209], ["O", 0.8152, 0.6691, 0.9644], ["O", 0.6703, 0.8205, 0.6429], ["B", 0.6992, 0.3918, 0.7545], ["O", 0.2966, 0.6658, 0.6435], ["N", 0.4648, 0.4841, 0.9611], ["B", 0.3399, 0.3693, 0.8939], ["O", 0.8764, 0.8676, 0.854], ["O", 0.1598, 0.8028, 0.6402], ["Dy", 0.0149, 0.8119, 0.6762], ["O", 0.2747, 0.6084, 0.816], ["O", 0.3422, 0.1503, 0.6439], ["N", 0.4908, 0.0271, 0.6475], ["N", 0.6062, 0.783, 0.8974], ["B", 0.5768, 0.3757, 0.8855], ["O", 0.3156, 0.1382, 0.9648], ["O", 0.4265, 0.0745, 0.9024], ["O", 0.8606, 0.0514, 0.6968], ["B", 0.7381, 0.9125, 0.905], ["B", 0.1225, 0.7935, 0.8454], ["Dy", 0.0218, 0.8723, 0.8928], ["B", 0.5615, 0.1849, 0.7136], ["B", 0.7479, 0.7603, 0.6571], ["O", 0.8408, 0.3562, 0.9206], ["B", 0.4931, 0.8283, 0.9617], ["O", 0.1335, 0.7935, 0.963], ["O", 0.1853, 0.4907, 0.7164], ["Dy", 0.3659, 0.5319, 0.6789], ["Dy", 0.0716, 0.1641, 0.6744], ["Dy", 0.9806, 0.5008, 0.7181], ["Dy", 0.7414, 0.7316, 0.7329], ["B", 0.2113, 0.7166, 0.7587], ["O", 0.2744, 0.3594, 0.866], ["O", 0.1858, 0.3507, 0.6453], ["N", 0.105, 0.1848, 0.8305], ["O", 0.4138, 0.8664, 0.8265], ["B", 0.7283, 0.279, 0.8497], ["O", 0.7091, 0.3355, 0.9631], ["O", 0.5074, 0.6123, 0.8525], ["N", 0.1569, 0.6956, 0.6861], ["B", 0.1355, 0.2467, 0.8597], ["O", 0.5776, 0.8104, 0.7466], ["O", 0.3132, 0.1289, 0.7393], ["Dy", 0.997, 0.1666, 0.9302]]}, "definitions": "The barrier for holes is the channel's valence edge less the insulator's, and that for electrons is the insulator's conduction edge less the channel's. By our own rule, the glass's valence edge passes over one filled level for every 20 anions, which in oxides usually puts it 0.2 to 0.7 eV under the highest, and with nitrogen can put it further. Its conduction edge passes over up to as many empty levels that are spread over fewer than ten atoms.", "run_times": ["r²SCAN and HSE06 on the channel's crystal in our DFT code (8 atoms): 8 s on 16 vCPUs (Intel Xeon).", "melt, quench and vibrations of the glass with PET-MAD, 6 runs (120 atoms): 1,393 to 1,706 s each on 4 vCPUs (Intel Xeon).", "r²SCAN relaxation of the glass in our DFT code, 6 runs (120 atoms): 277 to 941 s each on 16 vCPUs (Intel Xeon).", "levels of the glass in our DFT code, once with HSE06 and twice with dielectric-dependent PBE0, 6 runs (120 atoms): 308 to 363 s each on 16 vCPUs (Intel Xeon).", "melt and quench of the insulator on the channel with PET-MAD, 10 runs (294 atoms): 1,207 to 2,501 s each on 16 vCPUs (AMD EPYC).", "r²SCAN relaxation of the stack in our DFT code, 10 runs (390 atoms): 227 to 602 s each on 16 vCPUs (Intel Xeon)."]}